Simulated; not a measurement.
{"formula": "CoIn(BO3)2", "space_group": "R-3", "property": "magnetic ground state among collinear orders", "method": {"name": "r²SCAN+U (U = 2.3 eV on Co)", "program": "dft", "known_error": "On oxides and halides with a U in our tests, it told rightly whether a magnet has a net moment or is an antiferromagnet in 158 of 184, missed measured ordered moments by 0.3 μB on average, and gave an order to 10 of 11 that really have none. Its competing phases and elements may have used any of our builds. Put on one zero, their energies agreed within 0.13 meV per atom in nine of ten, but about one magnetic run in fifty ended in another state."}, "notes": ["In a compound of low-spin Fe, Co or Ni without moments, the gap in r²SCAN+U can be too wide as well as too narrow."], "structure": {"cell": {"a": 4.638, "c": 14.679}, "sites": [["Co", "3a", 0, 0, 0], ["In", "3b", 0, 0, 0.5], ["B", "6c", 0, 0, 0.2599], ["O", "18f", 0.0247, 0.3846, 0.4101]], "relaxed_in": "r²SCAN+U (U = 2.3 eV on Co)", "starting_structure": "a calculated one from the Alexandria database"}, "values": {"magnetic_order": "none", "kind_of_order_is_decided_in_this_method": true, "net_moment_μB_per_formula_unit": 0.0}, "ground_state": {"method": "r²SCAN+U", "program": "dft", "energy_above_hull_meV_per_atom": 29}, "notes_on_the_results": {"notes": ["The crystal's relaxation began in space group P-1 with 10 atoms in the primitive cell, and ended within 0.03 Å of the higher symmetry of space group R-3.", "This is the lowest state found from five collinear starts. With the two compared states relaxed and with the full k-points, this state lies 142 meV per Co below parallel spins. Of the final runs with clear moments, the lowest is antiferromagnetic, with moments of up to 3.1 μB, and lies 135 meV per Co above the ground state.", "A run that starts from free atoms' orbitals, with high parallel spins, ends instead in another insulating state with moments of 3.0 μB. That lies 47 meV per atom above the lowest state that a search of the orbitals finds, with both on a starting guess that a learned potential had relaxed and DFT hadn't."]}}